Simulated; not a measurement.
{"formula": "CsC6HO4Cl2·2H2O", "space_group": "P2_1/c", "property": "electric field gradients and quadrupole couplings", "method": {"name": "r²SCAN+rVV10", "program": "dft", "known_error": "In our tests on 74 crystals, 83 quadrupole couplings of various elements lay typically 10% from the measured ones, and within 25% four times in five, though small ones can be far off."}, "notes": ["The gradients are for atoms at rest. Vzz is the tensor's principal value of largest size. A coupling is the size of eQVzz/h, for the isotope's tabulated quadrupole moment Q (Stone, IAEA, INDC(NDS)-0833, 2021). A site's number counts its element's sites in the structure's order.", "Our tests had no ²H. Where water or a CH₃, NH₃ or NH₄ group turns, a measured coupling is an average, and can be far smaller.", "The remaining notes are on the crystal's structure and ground state.", "The gap in r²SCAN+rVV10 is typically 20 to 30% too narrow, by our tests."], "caution": "The crystal's structure or ground state is in some doubt; see the notes after the results.", "structure": {"cell": {"a": 9.332, "b": 6.799, "c": 17.34, "beta": 116.81}, "sites": [["Cs", "4e", 0.1771, 0.0585, 0.1438], ["H", "4e", 0.0631, 0.1263, 0.4443], ["H", "4e", 0.0867, 0.6384, 0.0392], ["H", "4e", 0.2315, 0.5347, 0.1786], ["H", "4e", 0.3756, 0.0332, 0.7705], ["H", "4e", 0.4529, 0.0746, 0.6713], ["C", "4e", 0.3011, 0.6899, 0.4758], ["C", "4e", 0.3022, 0.7386, 0.8985], ["C", "4e", 0.3991, 0.2384, 0.9479], ["C", "4e", 0.4003, 0.1849, 0.5235], ["C", "4e", 0.4402, 0.6778, 0.8966], ["C", "4e", 0.4637, 0.6688, 0.5571], ["O", "4e", 0.0541, 0.6222, 0.0844], ["O", "4e", 0.1782, 0.6437, 0.4811], ["O", "4e", 0.2809, 0.1228, 0.5304], ["O", "4e", 0.3338, 0.0338, 0.7078], ["O", "4e", 0.4381, 0.6101, 0.8259], ["O", "4e", 0.4625, 0.5913, 0.6218], ["Cl", "4e", 0.1225, 0.7293, 0.8054], ["Cl", "4e", 0.2173, 0.2291, 0.8561]], "relaxed_in": "r²SCAN+rVV10", "starting_structure": "a measured one from the Crystallography Open Database"}, "values": {"sites": {"Cs": {"Vzz_1e21_V_per_m2": 4.81, "asymmetry": 0.57, "isotope": "133Cs", "quadrupole_coupling_size_MHz": 0.399, "highest_NQR_line_MHz": 0.083}, "H1": {"Vzz_1e21_V_per_m2": 3.62, "asymmetry": 0.12, "isotope": "2H", "quadrupole_coupling_size_MHz": 0.25, "highest_NQR_line_MHz": 0.195}, "H2": {"Vzz_1e21_V_per_m2": 4.19, "asymmetry": 0.12, "isotope": "2H", "quadrupole_coupling_size_MHz": 0.289, "highest_NQR_line_MHz": 0.225}, "H3": {"Vzz_1e21_V_per_m2": 3.67, "asymmetry": 0.11, "isotope": "2H", "quadrupole_coupling_size_MHz": 0.254, "highest_NQR_line_MHz": 0.198}, "H4": {"Vzz_1e21_V_per_m2": 3.62, "asymmetry": 0.11, "isotope": "2H", "quadrupole_coupling_size_MHz": 0.25, "highest_NQR_line_MHz": 0.195}, "H5": {"Vzz_1e21_V_per_m2": 2.03, "asymmetry": 0.11, "isotope": "2H", "quadrupole_coupling_size_MHz": 0.14, "highest_NQR_line_MHz": 0.109}, "C1": {"Vzz_1e21_V_per_m2": 4.05, "asymmetry": 0.18}, "C2": {"Vzz_1e21_V_per_m2": 3.85, "asymmetry": 0.12}, "C3": {"Vzz_1e21_V_per_m2": 4.04, "asymmetry": 0.01}, "C4": {"Vzz_1e21_V_per_m2": 3.18, "asymmetry": 0.45}, "C5": {"Vzz_1e21_V_per_m2": -3.29, "asymmetry": 0.65}, "C6": {"Vzz_1e21_V_per_m2": 3.37, "asymmetry": 0.35}, "O1": {"Vzz_1e21_V_per_m2": -15.0, "asymmetry": 0.77, "isotope": "17O", "quadrupole_coupling_size_MHz": 9.27, "highest_NQR_line_MHz": 2.55}, "O2": {"Vzz_1e21_V_per_m2": -16.9, "asymmetry": 0.05, "isotope": "17O", "quadrupole_coupling_size_MHz": 10.5, "highest_NQR_line_MHz": 3.14}, "O3": {"Vzz_1e21_V_per_m2": -15.3, "asymmetry": 0.21, "isotope": "17O", "quadrupole_coupling_size_MHz": 9.44, "highest_NQR_line_MHz": 2.81}, "O4": {"Vzz_1e21_V_per_m2": -14.3, "asymmetry": 0.75, "isotope": "17O", "quadrupole_coupling_size_MHz": 8.84, "highest_NQR_line_MHz": 2.44}, "O5": {"Vzz_1e21_V_per_m2": 13.2, "asymmetry": 0.09, "isotope": "17O", "quadrupole_coupling_size_MHz": 8.16, "highest_NQR_line_MHz": 2.44}, "O6": {"Vzz_1e21_V_per_m2": -15.3, "asymmetry": 0.2, "isotope": "17O", "quadrupole_coupling_size_MHz": 9.47, "highest_NQR_line_MHz": 2.82}, "Cl1": {"Vzz_1e21_V_per_m2": 35.8, "asymmetry": 0.08, "Vzz_axis": "towards a neighbouring C", "isotope": "35Cl", "quadrupole_coupling_size_MHz": 70.8, "highest_NQR_line_MHz": 35.4}, "Cl2": {"Vzz_1e21_V_per_m2": 35.3, "asymmetry": 0.09, "Vzz_axis": "towards a neighbouring C", "isotope": "35Cl", "quadrupole_coupling_size_MHz": 69.7, "highest_NQR_line_MHz": 34.9}}}, "ground_state": {"method": "r²SCAN+rVV10", "program": "dft", "energy_above_hull_meV_per_atom": 233, "magnetic_order": "none"}, "notes_on_the_results": {"notes": ["By Löwdin's projections, Cl1's p orbital along the axis of Vzz holds 1.26 electrons, and the two across it 1.91 each on average; Cl2's p orbital along the axis of Vzz holds 1.27 electrons, and the two across it 1.92 each on average. These counts move charge from anions to cations, so they compare only between sites with like neighbours, and to about 0.03 electron. In our tests such counts followed large changes of a gradient, but not always those of about 10%.", "The remaining notes are on the crystal's structure and ground state.", "Its volume ends 6% smaller than in the measured structure from which it began."]}, "run_times": {"this_property": ["r²SCAN+rVV10 single point with electric field gradients (80 atoms, 50 k-points): 44 s on 16 vCPUs (AMD EPYC).", "r²SCAN+rVV10 single point (80 atoms, 50 k-points): 66 s on 16 vCPUs (AMD EPYC).", "Together these used 29 vCPU-minutes."]}}